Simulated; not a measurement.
{"formula": "K2TeO3", "space_group": "P-3", "property": "refractive index and optical absorption", "method": {"name": "r²SCAN by independent particles, moved to HSE06's gap, without excitons, local fields, phonons or spin–orbit coupling", "program": "dft", "known_error": "In our tests on 54 crystals with direct gaps over 1.2 eV, it missed the refractive index measured below the gap by 3% on average, while Abbe numbers were about a quarter too high, and absorption near the edge was often only half the measured."}, "notes": ["Local fields, which are strong in a molecule or a molecular ion, would lower the index most along its bonds, and can halve the birefringence. If p, d or f levels of Te form a band edge, spin–orbit coupling mixes them, which can brighten a weak or forbidden transition, though not one that parity forbids, and can shrink the spread between polarisations.", "Coordinates of k are in the reciprocal axes of the conventional cell.", "The remaining notes are on the crystal's structure and ground state.", "The gap in r²SCAN is typically 20 to 30% too narrow, by our tests."], "values": {"refractive_index_at_long_wavelengths": 1.72, "electronic_permittivity": 2.95, "refractive_index_at_589_nm": 1.75, "refractive_index_at_589_nm_by_polarisation": {"across c": 1.79, "along c": 1.68}, "birefringence_at_long_wavelengths": 0.098, "birefringence_at_589_nm": 0.11, "abbe_number": 30, "onset_of_direct_absorption_at_1_per_μm_eV": 4.98, "onset_above_band_gap_eV": 0.22, "onset_of_direct_absorption_at_10_per_μm_eV": 5.15, "direct_absorption_at_589_nm_per_μm": 0, "efficiency_of_an_ideal_solar_cell_0.5_μm_thick_by_direct_absorption_percent": 0.0}, "structure": {"cell": {"a": 6.293, "c": 7.045}, "sites": [["K", "1a", 0, 0, 0], ["K", "1b", 0, 0, 0.5], ["K", "2d", "1/3", "2/3", 0.1211], ["Te", "2d", "1/3", "2/3", 0.6419], ["O", "6g", 0.1058, 0.3792, 0.7635]], "relaxed_in": "r²SCAN", "starting_structure": "a measured one from the Crystallography Open Database"}, "ground_state": {"method": "r²SCAN", "program": "dft", "energy_above_hull_meV_per_atom": 0, "magnetic_order": "none"}, "notes_on_the_results": {"notes": ["Every transition is moved up by 0.85 eV, which makes the least direct gap 4.98 eV, as in HSE06. The band gap in HSE06 is 4.76 eV, and without phonons nothing is absorbed between the two.", "The transition across r²SCAN's least direct gap, at a point near k = (0.32, 0.32, 0.21), is weak: its Kane energy 2|p|²/m is 0.70 eV, as a mean over polarisations (1.0 across c and 0.00 along c). That is summed over the 2 transitions within about 0.03 eV of the lowest. The first transition at that point whose mean Kane energy is 1 eV or more lies 2.54 eV higher.", "Some polarisation reaches 1 per μm at 4.98 eV, and at 5.23 eV all of them do, a spread of 0.25 eV. By axis, it is first reached at 4.98 eV across c and 5.23 eV along c.", "Up to 12 eV, the mean ε₂, smoothed, has 7 peaks, of which the lowest in energy and the most prominent are 2.7 at 5.7 eV, 2.6 at 7.1 eV, 3.6 at 8.4 eV and 3.1 at 10.8 eV.", "The onsets share the error of HSE06's gap. In our tests on crystals other than halides to which it gave 4 to 6 eV, HSE06 missed 14 measured band gaps by 0.4 eV on average, nearly always too narrow, and 28 edges of absorption by as much, either way."]}, "run_times": {"this_property": ["HSE06 single point with band energies (12 atoms, 3×3×3 k-mesh, bands at 5 k-points): 17 s on 16 vCPUs (AMD EPYC).", "r²SCAN single point with independent-particle optics, 2 runs (12 atoms, 81 k-points): 11 s (1 k-point for the optics, 25 empty bands) and 3.7 min (47 empty bands) on 4 vCPUs (AMD EPYC).", "Together these used 20 vCPU-minutes."]}}